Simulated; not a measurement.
{"formula": "C4H20MnN4Te2", "space_group": "C2/c", "property": "vacancy", "of": {"defect": "N vacancy", "site": ["N", "8f", 0.106, 0.2377, 0.0497], "charge": 0}, "method": {"name": "r²SCAN+rVV10 supercell, relaxed in a fixed cell", "program": "dft", "known_error": "In 25 pure metals the vacancy's energy was 0.3 eV from the measured one on average and up to 1.1 eV off, and five vacancies other than O's in compounds with a gap were 0.2 to 1.1 eV too low; no alloy or metallic compound was checked, and of magnetic compounds only two oxides, whose O vacancies were 0.3 and 0.9 eV too high."}, "notes": ["It is in an antiferromagnetic supercell of 124 atoms that repeats every 9.3 Å.", "In the compound the chemical potential of N is at most its element's, and wherever it is lower, the vacancy costs less by as much.", "Only the neutral defect was calculated, though in a crystal with a gap a charged one may cost less.", "An element's sites are numbered in the order in which the structure lists them.", "The values leave out spin–orbit coupling.", "The remaining notes are on the crystal's structure and ground state.", "Without a U, the gap in r²SCAN+rVV10 of a compound with moments on an open d shell can be several times too narrow.", "r²SCAN+rVV10 can choose the wrong magnetic order, or give one to a crystal that really has none."], "values": {"formation_energy_with_its_atom_put_in_its_element_eV": 1.35, "the_same_with_no_atom_moved_eV": 6.46, "element_as": "N₂ molecules", "change_of_net_moment_muB": 1.0}, "structure": {"cell": {"a": 17.486, "b": 6.2, "c": 11.919, "beta": 109.7}, "sites": [["N", "8f", 0.0644, 0.2031, 0.4008], ["N", "8f", 0.106, 0.2377, 0.0497], ["H", "8f", 0.0333, 0.3439, 0.3727], ["H", "8f", 0.0585, 0.1161, 0.3253], ["H", "8f", 0.0802, 0.3783, 0.0643], ["H", "8f", 0.1159, 0.259, 0.9706], ["H", "8f", 0.1639, 0.2978, 0.5506], ["H", "8f", 0.1714, 0.3805, 0.4118], ["H", "8f", 0.1733, 0.2064, 0.2316], ["H", "8f", 0.1859, 0.1055, 0.4559], ["H", "8f", 0.2133, 0.0625, 0.1366], ["H", "8f", 0.2265, 0.3455, 0.1504], ["Mn", "4a", 0, 0, 0], ["C", "8f", 0.1512, 0.2509, 0.4577], ["C", "8f", 0.1843, 0.2131, 0.1469], ["Te", "8f", 0.0692, 0.2737, 0.7178]], "relaxed_in": "r²SCAN+rVV10", "starting_structure": "a calculated one from the Materials Project"}, "ground_state": {"method": "r²SCAN+rVV10", "program": "dft", "energy_above_hull_meV_per_atom": 59, "magnetic_order": "antiferromagnetic"}, "notes_on_the_results": {"notes": ["Of the sites that DFT relaxed, the cheapest is N2.", "Relaxing moves the nearest atoms: 2 H by between 0.11 Å inwards and 0.61 Å outwards. That counts only the distance from the site, and the whole move is up to 1.54 Å. The distances that shorten by 0.4 Å or more, to under 3.6 Å, are 1 H–Mn from 2.71 to 1.57 Å, 1 C–H from 2.06 to 1.09 Å, 1 H–Te from 3.46 to 2.96 Å, 1 H–Te from 3.68 to 3.08 Å, 1 H–Te from 3.55 to 3.15 Å, 1 H–Te from 4.47 to 3.27 Å and 28 more, which may include new bonds. Further out, 2 H and 1 C move by 0.7 to 1.2 Å.", "The crystal's gap in r²SCAN+rVV10 is 1.48 eV, and the vacancy leaves no level deep in it, and no free electrons or holes. Its empty levels lie down to about 0.2 eV under the conduction band, and its filled levels lie in the valence band or near it, so any electrons that it frees lie that low, which doesn't rule out a deep donor.", "A learned potential (PET-OMat) gave DFT its first guesses. It also pushed the atoms around this vacancy to look for other minima, and the lowest that it reached in that way led DFT to the form that counts. Such a search can miss a still lower one. Also relaxed: N1 from its first guess, 0.12 eV higher (its largest move is H's 1.42 Å and its shortest new contact is C–H at 1.09 Å); N1 from the undistorted crystal, 0.58 eV higher (its largest move is H's 2.83 Å and its shortest new contact is H–H at 0.75 Å); N2 from its first guess, 0.95 eV higher (its largest move is H's 1.51 Å and its shortest new contact is H–H at 0.75 Å)."]}, "run_times": {"this_property": ["The learned potential PET-OMat, relaxations of a supercell with a vacancy (123 atoms, 2 defect positions): 5.0 min on 16 vCPUs (Intel Xeon).", "r²SCAN+rVV10 relaxation in a fixed cell, 7 runs (8 k-points, spin-polarised): from 49 s (124 atoms, 6 steps) to 4.9 min (123 atoms, 35 steps) on 16 vCPUs (AMD EPYC), summing to 16 min.", "r²SCAN+rVV10 single point, 6 runs (spin-polarised): from 16 s (62 atoms, 16 k-points) to 77 s (123 atoms, 18 k-points) on 16 vCPUs (AMD EPYC), summing to 4.6 min.", "Together these used 6.8 vCPU-hours.", "Its runs, timed or not, include those on the perfect crystal, but not any shared ones behind its element's energy."]}}